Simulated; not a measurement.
{"material": "amorphous Si₉₅Ti₅ oxide", "family": "silicate glasses and oxynitrides", "design": {"base": "Si", "second": "Ti", "second_percent": 5, "third": null, "third_percent": 0, "fourth": null, "fourth_percent": 0, "nitrogen": 0}, "nominal_atomic_percent": {"O": 66.67, "Si": 31.67, "Ti": 1.67}, "method": "One cell of this glass, which learned potentials quenched from the melt and DFT then relaxed. One cell's values scatter about the glass's. Springs kept the hot anions from pairing. So fast a quench leaves more disorder than a real glass has, and the composition may really crystallise or unmix. VASP then calculated the cells in r²SCAN+rVV10 at one k-point, without spin. A cell counts as relaxed if no force is over 0.15 eV/Å. A learned potential proposes how the ions follow a strain or a field, and directions in which it slides are pinned. That can leave one cell's modulus a fifth too high. The moduli are Voigt's averages, an upper bound. Neighbours are counted within 1.32 times the cation's usual distance to its three nearest anions, and their means are over the cations. The mean bond length averages each kind of bond's median. The formation energy is from the elements' crystals and molecules, whose runs had their own cutoff and k-meshes, with no correction. The electrons' responses are plain r²SCAN's. The spectrum is of independent electrons on a finer mesh, with the empty bands raised by HSE06's shift. Tauc's line is fitted where α is 30,000 to 100,000 per cm, and no gap is given where it ends well below the cells' lowest transitions. The index is at 633 nm, from ε∞ in a finite field, with that spectrum's dispersion.", "check_against_measurements": {"summary": "Against measurements on dense films and bulk glasses of oxides and oxynitrides, this method's mean error, and its root-mean-square error in a change, were: density 1% low and 5% (45 cases); Young's modulus 18% low and 21% (29 cases); index 1% high and 3% (34 cases); dielectric constant κ 3% low and 37% (76 cases); Tauc gap 13% low and 23% (31 cases, and 1 with no value). Over amorphous materials of all sorts, they were 1% high and 2% for 50 bond lengths, and 1% high and 13% for 53 coordination numbers. No formation energy or thermal conductivity was compared.", "properties": {"density": {"bar": "met", "least_change_taken_as_resolved": "12%"}, "Young's modulus": {"bar": "missed, with an error in a change of 21% (23% among films), against a bar of 11% and 64% for predicting no change", "least_change_taken_as_resolved": "26%"}, "refractive index": {"bar": "missed, with an error in a change of 4.1% among films, against a bar of 3.5% and 19% for predicting no change", "least_change_taken_as_resolved": "7%"}, "dielectric constant κ": {"bar": "missed, with an error in a change of 37% (45% among films), against a bar of 15% and 90% for predicting no change", "least_change_taken_as_resolved": "57%"}, "Tauc gap": {"bar": "missed, with an error in a change of 23%, against a bar of 9% and 39% for predicting no change", "least_change_taken_as_resolved": "26%"}, "mean bond length": {"bar": "missed, with an error in a change of 2.7% among films, against a bar of 2% and 22% for predicting no change", "least_change_taken_as_resolved": "4%"}, "mean coordination number": {"bar": "missed, with an error in a change of 13% (15% among films), against a bar of 10% and 69% for predicting no change", "least_change_taken_as_resolved": "17%"}}}, "atoms_in_the_cell": {"O": 66, "Si": 31, "Ti": 2}, "density_g_per_cm3": 2.369, "youngs_modulus_gpa": 67.682, "mean_coordination": 4.03, "mean_bond_length_angstrom": 1.636, "formation_energy_ev_per_atom": -2.983, "static_dielectric_constant": 4.204, "refractive_index": 1.517, "bulk_modulus_gpa": 39.922, "shear_modulus_gpa": 27.797, "electronic_dielectric_constant": 2.271, "hse06_gap_between_levels_at_gamma_ev": 5.287, "failures": [], "structure_from_the_learned_potential": {"cubic_cell_side_angstrom": 11.26, "positions_angstrom": {"O": [[5.899, 0.585, 3.606], [9.773, 5.198, 10.339], [9.377, 7.044, 3.226], [3.795, 10.903, 4.429], [2.252, 2.519, 1.128], [5.958, 9.666, 5.233], [0.373, 5.833, 3.965], [1.004, 11.08, 8.147], [8.269, 4.932, 8.179], [3.922, 5.6, 10.909], [10.037, 10.018, 2.174], [8.113, 0.359, 2.532], [0.479, 3.81, 5.803], [10.088, 3.724, 3.651], [0.763, 9.708, 10.434], [8.805, 4.271, 5.723], [3.467, 0.477, 8.236], [6.023, 4.932, 1.241], [0.39, 7.772, 2.197], [5.38, 10.107, 9.205], [7.741, 5.057, 3.413], [1.442, 2.324, 7.862], [3.388, 2.143, 3.587], [8.411, 2.368, 7.537], [10.601, 5.448, 1.523], [10.488, 6.468, 8.188], [2.174, 8.176, 4.003], [5.492, 2.406, 8.298], [2.637, 6.066, 5.828], [5.291, 9.341, 2.756], [8.385, 9.632, 4.4], [4.811, 1.141, 10.412], [7.661, 8.836, 9.386], [10.326, 0.247, 4.007], [10.003, 8.94, 7.966], [8.19, 10.795, 7.641], [7.72, 8.427, 6.776], [1.374, 3.6, 3.301], [6.434, 3.853, 6.465], [7.732, 2.506, 4.029], [1.296, 10.31, 2.908], [10.101, 0.271, 9.552], [6.362, 3.367, 10.575], [7.347, 1.131, 9.807], [0.134, 1.096, 1.707], [10.599, 3.828, 8.236], [8.502, 3.878, 0.906], [2.444, 8.816, 1.2], [4.605, 7.048, 1.665], [1.64, 4.889, 7.916], [10.756, 7.458, 5.72], [11.039, 3.2, 0.25], [2.731, 7.838, 10.071], [7.11, 7.316, 4.605], [3.858, 3.991, 6.857], [5.386, 7.488, 9.719], [7.122, 7.417, 2.051], [2.261, 0.969, 5.898], [3.204, 10.397, 10.569], [1.278, 8.015, 7.186], [6.059, 9.039, 0.328], [6.527, 2.358, 1.721], [3.811, 6.2, 8.285], [1.088, 1.092, 10.511], [4.745, 1.821, 5.808], [3.609, 4.506, 2.121]], "Si": [[0.258, 4.195, 4.255], [11.199, 11.101, 2.66], [3.542, 1.181, 4.903], [9.075, 10.625, 3.357], [7.817, 6.677, 3.306], [7.056, 1.485, 2.966], [3.932, 6.782, 9.773], [7.953, 3.837, 7.021], [5.995, 2.029, 9.773], [5.751, 8.211, 1.691], [9.783, 5.148, 8.74], [4.191, 11.157, 9.575], [5.118, 2.998, 6.851], [0.822, 1.996, 0.561], [5.252, 10.4, 3.972], [2.721, 3.194, 2.531], [2.062, 0.873, 7.509], [0.714, 3.677, 7.415], [4.505, 5.494, 1.171], [1.623, 8.75, 2.592], [3.023, 5.324, 7.212], [6.142, 8.887, 9.971], [9.98, 4.403, 0.461], [8.56, 3.881, 4.18], [10.791, 6.532, 2.695], [6.898, 3.652, 0.813], [7.303, 8.772, 5.269], [0.401, 11.124, 9.668], [10.916, 7.764, 7.317], [2.241, 9.149, 10.886], [8.405, 9.231, 7.991]], "Ti": [[1.374, 7.322, 5.426], [8.668, 0.939, 8.626]]}}, "structure_relaxed_by_dft": {"cubic_cell_side_angstrom": 11.233, "positions_angstrom": {"O": [[5.895, 0.576, 3.626], [9.742, 5.204, 10.322], [9.359, 7.033, 3.228], [3.773, 10.865, 4.418], [2.258, 2.515, 1.115], [5.932, 9.63, 5.25], [0.379, 5.826, 3.965], [0.996, 11.025, 8.123], [8.219, 4.943, 8.166], [3.916, 5.569, 10.874], [10.024, 9.994, 2.163], [8.097, 0.359, 2.515], [0.476, 3.8, 5.795], [10.071, 3.709, 3.641], [0.747, 9.665, 10.418], [8.777, 4.302, 5.705], [3.448, 0.493, 8.214], [6.022, 4.93, 1.23], [0.405, 7.768, 2.211], [5.366, 10.09, 9.166], [7.724, 5.039, 3.381], [1.393, 2.301, 7.853], [3.392, 2.13, 3.569], [8.368, 2.376, 7.495], [10.59, 5.442, 1.523], [10.449, 6.466, 8.161], [2.209, 8.162, 4.004], [5.498, 2.385, 8.27], [2.62, 6.029, 5.811], [5.287, 9.318, 2.76], [8.347, 9.597, 4.375], [4.796, 1.143, 10.392], [7.652, 8.831, 9.366], [10.299, 0.234, 4.016], [9.995, 8.948, 7.95], [8.159, 10.782, 7.593], [7.73, 8.391, 6.761], [1.385, 3.596, 3.297], [6.395, 3.863, 6.437], [7.722, 2.495, 4.032], [1.309, 10.296, 2.916], [10.064, 0.254, 9.52], [6.371, 3.358, 10.542], [7.341, 1.11, 9.783], [0.139, 1.106, 1.719], [10.543, 3.826, 8.22], [8.497, 3.855, 0.912], [2.455, 8.8, 1.201], [4.594, 7.04, 1.649], [1.623, 4.874, 7.916], [10.737, 7.449, 5.703], [11.022, 3.197, 0.238], [2.718, 7.802, 10.047], [7.082, 7.283, 4.594], [3.817, 3.943, 6.856], [5.377, 7.473, 9.705], [7.114, 7.407, 2.035], [2.239, 0.974, 5.877], [3.19, 10.365, 10.532], [1.287, 8.004, 7.17], [6.048, 9.046, 0.327], [6.503, 2.357, 1.726], [3.809, 6.178, 8.254], [1.081, 1.072, 10.487], [4.736, 1.797, 5.794], [3.612, 4.5, 2.122]], "Si": [[0.265, 4.187, 4.248], [11.178, 11.078, 2.667], [3.528, 1.172, 4.888], [9.05, 10.592, 3.344], [7.798, 6.659, 3.291], [7.038, 1.48, 2.967], [3.928, 6.756, 9.744], [7.916, 3.854, 6.995], [5.992, 2.017, 9.75], [5.742, 8.202, 1.682], [9.737, 5.153, 8.722], [4.176, 11.136, 9.546], [5.101, 2.979, 6.831], [0.825, 1.989, 0.557], [5.238, 10.368, 3.982], [2.727, 3.185, 2.52], [2.038, 0.864, 7.488], [0.69, 3.667, 7.409], [4.501, 5.483, 1.164], [1.644, 8.739, 2.598], [3.008, 5.293, 7.199], [6.13, 8.878, 9.946], [9.965, 4.398, 0.461], [8.543, 3.876, 4.168], [10.772, 6.526, 2.694], [6.891, 3.643, 0.813], [7.278, 8.736, 5.264], [0.39, 11.078, 9.645], [10.897, 7.761, 7.301], [2.233, 9.116, 10.858], [8.394, 9.223, 7.972]], "Ti": [[1.381, 7.304, 5.41], [8.648, 0.948, 8.584]]}}, "run_times": ["melt and quench on the learned potential PET-MAD-S 1.6 (with VASP's single points, to correct its pressure), 6 runs (99 atoms): 4,328 to 8,093 s each on 4 vCPUs (AMD EPYC).", "r²SCAN+rVV10 relaxation in VASP, 6 runs (99 atoms): 255 to 538 s each on 16 vCPUs (AMD EPYC, Intel Xeon).", "r²SCAN response to a field in VASP, 4 runs (99 atoms): 989 to 1,604 s each on 16 vCPUs (AMD EPYC).", "r²SCAN+rVV10 force constants in VASP, 4 runs (99 atoms): 414 to 915 s each on 16 vCPUs (AMD EPYC, Intel Xeon).", "r²SCAN+rVV10 elastic constants in VASP, 6 runs (99 atoms): 635 to 1,643 s each on 16 vCPUs (AMD EPYC, Intel Xeon).", "HSE06 levels in VASP, 4 runs (99 atoms): 116 to 182 s each on 16 vCPUs (AMD EPYC, Intel Xeon).", "r²SCAN optical spectrum in VASP, 4 runs (99 atoms): 381 to 632 s each on 16 vCPUs (AMD EPYC, Intel Xeon).", "r²SCAN response to a field in VASP (again, by damped steps, as the Born charges had missed their sum rule), 3 runs (99 atoms): 912 to 2,859 s each on 16 vCPUs (AMD EPYC, Intel Xeon)."]}